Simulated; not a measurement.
{"formula": "Mg3Pt12Si", "space_group": "P4/mmm", "property": "orbital make-up of the electronic states", "method": {"name": "r²SCAN, with Löwdin's projections of the states", "program": "our DFT code", "known_error": "In our tests on 61 crystals, our DFT code and VASP agreed within 0.05 eV on a centre and 1 point on a share nine times in ten, but another choice of orbitals often changes a share by 10 to 60% of itself, and typically moves a centre by 0.1 eV, or by 0.3 for an early metal's d and 0.7 for a metal's p."}, "notes": ["Our DFT code projects the states on free atoms' orbitals, made orthogonal by Löwdin's method, and our own script averages over energy, so counts and shares are approximate.", "A shell's centre is the mean energy of the middle 80% of its filled states, over all its element's atoms, and its marks are the means around their 10% and 90% points. Its count includes its share of the bonds, so a formally empty shell has one too.", "Energies are from the Fermi level, and states are counted down to −12 eV, or −17 for Si 3p. A shell may have gaps between its marks, so its centre is a mean and needn't be a level. Weight in a distant band can pull a mark far out, and the centre too.", "Densities of states are of both spins, and are converged to about 5%, except beside narrow peaks and in dips. Those at the Fermi level are averaged over about 0.1 eV, so beside a steep edge they take in its tail.", "The rest of the states lies in shells that aren't named, such as most elements' outer s, or in no orbital, as between the atoms. Most metals' empty p shells aren't projected on, so their neighbours' counts and shares take in part of that weight.", "These states are calculated without spin–orbit coupling, which would split Pt 5d."], "structure": {"cell": {"a": 3.916, "c": 15.642}, "sites": [["Mg", "1a", 0, 0, 0], ["Mg", "2g", 0, 0, 0.2508], ["Pt", "1c", 0.5, 0.5, 0], ["Pt", "1d", 0.5, 0.5, 0.5], ["Pt", "2h", 0.5, 0.5, 0.2526], ["Pt", "4i", 0, 0.5, 0.1257], ["Pt", "4i", 0, 0.5, 0.3794], ["Si", "1b", 0, 0, 0.5]], "relaxed_in": "r²SCAN", "starting_structure": "a calculated one from the Alexandria database"}, "values": {"filled_shells": {"Pt 5d": {"electrons_per_atom": 9.0, "centre_eV": -3.44, "lower_mark_eV": -5.9, "upper_mark_eV": -1.1}, "Si 3p": {"electrons_per_atom": 2.6, "centre_eV": -5.59, "lower_mark_eV": -8.0, "upper_mark_eV": -1.7}}, "states_at_the_fermi_level_per_eV_per_atom": 0.78, "mean_states_per_eV_per_atom_in_ranges_from_the_fermi_level": {"−1.5 to 0 eV": 0.8, "−0.3 to 0 eV": 0.74, "0 to 0.3 eV": 0.69, "0 to 1.5 eV": 0.32}, "shares_at_the_fermi_level_percent": {"Pt 5d": 81, "Si 3p": 1, "the rest": 18}, "states_at_the_fermi_level_per_eV_per_atom_of_its_element": {"Pt 5d": 0.85, "Si 3p": 0.14}}, "ground_state": {"method": "r²SCAN", "program": "our DFT code", "energy_above_hull_meV_per_atom": 67, "magnetic_order": "none"}, "notes_on_the_results": {"notes": ["Within 1.5 eV of the Fermi level the density of states, per eV and atom and averaged over about 0.1 eV, is highest (1.53) at the lower end of that range. Within 1.5 eV of the Fermi level it is lowest (0.11) at +0.90 eV."]}, "run_times": {"this_property": ["Our DFT code, r²SCAN single point with density of states (16 atoms, 243 k-points, 1,445-point k-mesh for the density of states): 78 s on 16 vCPUs (Intel Xeon)."]}}